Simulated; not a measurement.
{"material": "amorphous SiO₂/largely crystalline HfO₂ with an oxide layer of Po, at 10.9×10¹⁴ cations/cm²", "family": "thinner and thicker dipole layers between amorphous silica and largely crystalline hafnia", "design": {"dopant": "Po", "codopant": null, "share": 50, "cations": 12}, "added_cations_1e14_per_cm2": {"Po": 10.88}, "method": "Learned potentials made this structure. NEP89 quenched the two films, and PET-MAD relaxed them, and then, with every mass set to 25 u, melted the middle of the stack at 5000 K, held it at 3200 K for 4.5 ps, cooled it to 1400 K in 9 ps and then to 100 K, and relaxed it. r²SCAN at 500 eV (PAW, Γ point, dipole correction) then relaxed it for up to 12 steps, towards 0.12 eV/Å. Atoms tagged 0 stayed where the potentials put them, and those tagged 2 moved as one body. The undoped stacks' and crystalline oxides' values were calculated beforehand in the DFT code, with the same PAW files. A threshold shift is the vacuum step of a blank, which is the same stack with a layer of HfO₂, less this stack's. The blank's layer has as many cations as this one. What HSE06 adds to the blank is taken from a blank with eight. No cell was tested for whether bonds still join the silica to the hafnia.", "check_against_measurements": "At this dose the method failed its check. With La, Al and Y, mean shifts from the blank were 0.37 V off, where predicting no shift gives 0.29, though the three came out in the measured order. From the stack with no layer, which wasn't the check's zero, they were 0.20 V off. The measured values were interpolated or scaled from other doses, and the other elements and quantities are unchecked at this one. No measured shift was compared for Po.", "limits": "There is no silicon channel, gate metal or fixed charge, and the layer was put at the interface by hand. The potentials have no explicit long-range electrostatics. PET-MAD's energies favour large dipoles more than r²SCAN's do, so it probably exaggerates differences between layers. The slab's free faces can set its gap. The melt's height is fixed by an assumed volume for each oxide, which the added thickness mostly repeats.", "note": "This is one small glass. Its step scatters from glass to glass by 0.6 to 1.2 V, depending on the layer, so only the mean of many is a prediction. A state's shares are as the DFT code divides it among the atoms, and another division would give other shares.", "zero_of_the_shifts": "The blank only adds HfO₂ to HfO₂, which should shift nothing, yet its vacuum step lies 0.41 ± 0.05 V from that of the stack with no layer, for an unknown cause. So the zero of these shifts is unsure by about that much, and those from the blank were mostly more negative than the measured ones.", "threshold_shift_of_all_cells_V": {"mean": -0.994, "standard_error": 0.062, "cells": 125, "mean_from_the_stack_with_no_layer": -0.578}, "r2SCAN": {"vacuum_step_hafnia_less_silica_eV": 0.009, "slab_gap_eV": 0.742, "highest_filled_state_shares": {"Si": 0.0, "O": 0.95, "Hf": 0.05, "Po": 0.0}, "lowest_empty_state_shares": {"Si": 0.03, "O": 0.45, "Hf": 0.0, "Po": 0.52}, "threshold_shift_V": -2.085, "largest_force_left_eV_per_angstrom": 0.478, "dopants": {"Po": {"effective_coordination_number": 3.95, "oxygen_bond_angstrom": 2.114, "share_of_its_oxygens_on_Si": 0.28, "share_of_its_oxygens_on_Hf": 0.62}}, "Si_O_Si_bridges": 41, "oxygens_on_one_Si": 14, "O_O_bonds": 0}, "structure_from_the_learned_potentials": {"cell_angstrom": [10.5, 10.5, 31.0], "elements": "Si Si Si O O Si O Si O O O O O Si O Si O Si O O O Si O O Si O O O O O Si Si Si O Si Si O Si O O O O Si O Si O O O O O Si Si O O O Si Si O O O Si O O Si O O O O O O O O Hf O O O Hf O O O O O O O O O O O Hf Hf O O O O Hf O Hf Hf Hf Hf Hf O O O O Hf O Hf O Hf Hf O O O O Hf O O Hf O Hf Hf Hf O O Hf Hf O Hf Hf O O O O Hf O O O O O O O O O O O O O O O Po O Po O O O Po O Po Po O O O Po O O O Po Po O Po O O Po O O O Po Po O", "tags": "100000100111101010100010000011111100110000011010001111111110111101101000122212212212222111111221112121211212122211211122211221112212212111221221111111111111111111111111111111111111", "positions_angstrom": [[3.144, 5.232, 11.175], [4.351, 6.326, 8.726], [2.448, 8.462, 7.877], [2.838, 4.144, 6.037], [7.627, 9.33, 5.179], [5.653, 1.527, 7.627], [4.948, 0.924, 8.904], [7.677, 0.293, 5.874], [6.146, 0.677, 6.307], [1.442, 3.685, 12.701], [8.708, 8.882, 13.974], [4.113, 6.279, 10.325], [5.687, 3.226, 14.085], [7.079, 5.138, 5.98], [1.202, 1.191, 11.971], [1.261, 4.443, 6.287], [2.631, 4.237, 9.99], [0.442, 7.311, 6.228], [7.302, 9.492, 10.545], [1.574, 8.473, 6.494], [0.241, 3.421, 5.486], [9.214, 2.897, 5.802], [9.518, 2.732, 12.393], [8.537, 1.519, 5.143], [8.112, 7.9, 5.81], [5.745, 7.101, 8.568], [7.882, 7.853, 7.43], [10.353, 6.924, 7.679], [2.323, 1.88, 8.77], [9.5, 10.082, 11.786], [0.023, 7.684, 9.114], [8.84, 10.025, 10.322], [0.386, 6.486, 11.79], [0.412, 3.057, 10.23], [7.291, 6.694, 8.42], [4.309, 4.074, 6.716], [1.953, 6.17, 11.745], [6.29, 2.056, 13.107], [3.362, 9.729, 8.225], [4.557, 2.524, 7.028], [8.149, 4.062, 5.418], [8.451, 0.153, 7.292], [8.473, 1.536, 8.16], [9.548, 8.934, 9.378], [3.377, 0.626, 9.129], [7.405, 5.312, 7.571], [1.489, 8.346, 9.168], [3.285, 7.091, 7.792], [7.002, 2.208, 8.23], [9.685, 7.836, 5.375], [1.817, 0.49, 13.312], [0.553, 2.661, 11.835], [7.754, 6.631, 9.969], [7.812, 6.718, 15.196], [3.018, 9.934, 13.02], [10.006, 9.24, 13.07], [8.644, 8.089, 15.435], [8.905, 1.005, 9.639], [7.848, 1.596, 16.886], [4.376, 4.826, 8.15], [4.226, 10.285, 11.983], [9.856, 5.448, 12.475], [8.062, 9.092, 16.562], [1.593, 3.376, 9.135], [0.984, 4.418, 7.907], [3.375, 0.279, 10.692], [8.659, 8.518, 19.226], [9.368, 2.627, 7.4], [7.384, 1.268, 14.041], [7.318, 6.586, 5.245], [1.026, 5.926, 5.649], [5.529, 4.662, 5.79], [5.662, 9.774, 21.489], [3.748, 6.307, 24.034], [6.235, 1.06, 25.794], [3.748, 9.806, 24.036], [9.298, 9.828, 20.906], [6.277, 6.307, 23.837], [1.03, 6.303, 23.858], [5.718, 0.772, 19.832], [6.234, 4.558, 25.791], [3.435, 1.053, 25.854], [6.653, 6.283, 20.216], [8.675, 8.054, 25.857], [0.989, 4.553, 25.814], [6.235, 8.063, 25.787], [9.004, 2.8, 24.042], [5.627, 3.236, 18.54], [8.676, 6.518, 19.531], [6.923, 5.213, 21.792], [3.511, 5.743, 17.073], [2.257, 1.286, 21.76], [0.044, 4.412, 22.293], [6.277, 9.814, 23.833], [2.286, 6.304, 25.437], [5.323, 7.6, 16.931], [7.326, 9.957, 18.195], [1.995, 5.859, 18.804], [10.122, 1.051, 24.337], [1.89, 2.435, 17.521], [7.528, 9.805, 25.422], [4.988, 7.983, 22.227], [1.031, 9.805, 23.856], [10.227, 2.551, 17.249], [4.886, 4.916, 22.15], [2.286, 2.802, 25.437], [5.092, 1.061, 22.229], [10.119, 4.551, 24.34], [6.838, 3.43, 20.967], [7.527, 6.304, 25.424], [2.286, 9.804, 25.438], [9.004, 9.802, 24.04], [3.613, 9.666, 20.696], [3.333, 1.524, 18.901], [6.279, 2.803, 23.834], [0.766, 2.548, 21.69], [5.2, 0.939, 12.584], [3.535, 2.666, 16.38], [7.527, 2.801, 25.423], [3.435, 8.054, 25.853], [4.866, 4.556, 24.318], [3.772, 6.513, 21.493], [1.868, 9.786, 21.715], [1.032, 2.798, 23.855], [3.75, 2.805, 24.038], [0.512, 6.344, 21.728], [6.673, 5.175, 14.55], [10.22, 8.316, 22.117], [4.865, 8.058, 24.316], [4.867, 1.056, 24.317], [5.572, 0.265, 17.254], [0.991, 8.055, 25.814], [8.673, 4.551, 25.855], [10.196, 7.732, 15.835], [10.12, 8.054, 24.339], [2.136, 5.362, 20.964], [2.274, 3.934, 18.674], [0.624, 5.689, 17.346], [0.991, 1.056, 25.814], [8.677, 1.05, 25.856], [3.904, 6.521, 19.506], [9.005, 6.303, 24.045], [3.434, 4.555, 25.852], [0.095, 2.71, 19.848], [2.444, 1.602, 14.262], [3.957, 4.484, 12.309], [0.244, 6.63, 19.718], [10.116, 0.924, 22.099], [1.671, 0.28, 17.287], [8.833, 5.956, 21.415], [8.984, 2.018, 15.184], [8.531, 4.961, 18.362], [0.573, 9.197, 17.878], [4.951, 8.856, 11.727], [0.553, 10.15, 13.932], [6.922, 2.743, 11.783], [0.202, 5.483, 15.46], [7.134, 5.456, 12.544], [4.06, 10.087, 18.63], [8.35, 4.227, 11.443], [10.398, 6.56, 10.24], [2.161, 7.992, 17.929], [8.389, 3.913, 14.974], [8.852, 2.809, 18.742], [0.246, 7.916, 12.538], [1.26, 3.579, 15.592], [5.962, 4.596, 16.358], [5.553, 2.436, 16.643], [3.65, 7.232, 15.606], [8.676, 0.533, 19.282], [5.42, 5.876, 18.05], [5.895, 9.013, 19.329], [2.078, 5.967, 14.698], [6.69, 7.788, 11.507], [4.952, 6.28, 14.408], [0.797, 9.73, 19.996], [2.224, 7.744, 21.936], [4.937, 2.52, 20.513], [2.931, 3.659, 14.153], [7.568, 9.515, 21.564]]}, "structure_after_r2SCAN": {"cell_angstrom": [10.5, 10.5, 31.0], "elements": "Si Si Si O O Si O Si O O O O O Si O Si O Si O O O Si O O Si O O O O O Si Si Si O Si Si O Si O O O O Si O Si O O O O O Si Si O O O Si Si O O O Si O O Si O O O O O O O O Hf O O O Hf O O O O O O O O O O O Hf Hf O O O O Hf O Hf Hf Hf Hf Hf O O O O Hf O Hf O Hf Hf O O O O Hf O O Hf O Hf Hf Hf O O Hf Hf O Hf Hf O O O O Hf O O O O O O O O O O O O O O O Po O Po O O O Po O Po Po O O O Po O O O Po Po O Po O O Po O O O Po Po O", "tags": "100000100111101010100010000011111100110000011010001111111110111101101000122212212212222111111221112121211212122211211122211221112212212111221221111111111111111111111111111111111111", "positions_angstrom": [[3.079, 5.197, 11.165], [4.351, 6.326, 8.726], [2.448, 8.462, 7.877], [2.838, 4.144, 6.037], [7.627, 9.33, 5.179], [5.653, 1.527, 7.627], [4.943, 0.93, 8.91], [7.677, 0.293, 5.874], [6.146, 0.677, 6.307], [1.311, 3.58, 12.5], [8.411, 8.717, 13.784], [4.076, 6.237, 10.319], [5.441, 3.144, 14.112], [7.079, 5.138, 5.98], [0.999, 1.058, 11.879], [1.261, 4.443, 6.287], [2.573, 4.206, 9.974], [0.442, 7.311, 6.228], [7.221, 9.45, 10.463], [1.574, 8.473, 6.494], [0.241, 3.421, 5.486], [9.214, 2.897, 5.802], [9.356, 2.64, 12.278], [8.537, 1.519, 5.143], [8.112, 7.9, 5.81], [5.745, 7.101, 8.568], [7.882, 7.853, 7.43], [10.353, 6.924, 7.679], [2.319, 1.868, 8.749], [9.368, 9.934, 11.741], [0.013, 7.689, 9.106], [8.767, 9.981, 10.261], [0.287, 6.397, 11.767], [0.315, 2.97, 10.111], [7.291, 6.694, 8.42], [4.309, 4.074, 6.716], [1.865, 6.143, 11.69], [6.086, 2.006, 13.126], [3.362, 9.729, 8.225], [4.557, 2.524, 7.028], [8.149, 4.062, 5.418], [8.451, 0.153, 7.292], [8.473, 1.536, 8.16], [9.523, 8.939, 9.307], [3.368, 0.621, 9.117], [7.405, 5.312, 7.571], [1.483, 8.34, 9.166], [3.285, 7.091, 7.792], [7.002, 2.208, 8.23], [9.685, 7.836, 5.375], [1.61, 0.378, 13.24], [0.381, 2.546, 11.712], [7.686, 6.658, 10.004], [7.458, 6.699, 15.166], [2.815, 9.809, 12.946], [9.826, 9.109, 13.049], [8.271, 8.084, 15.369], [8.861, 0.984, 9.642], [7.402, 1.586, 16.863], [4.376, 4.826, 8.15], [4.079, 10.208, 11.993], [9.75, 5.339, 12.398], [7.646, 9.203, 16.35], [1.555, 3.343, 9.113], [0.984, 4.418, 7.907], [3.316, 0.209, 10.659], [8.245, 8.486, 18.958], [9.368, 2.627, 7.4], [7.19, 1.206, 14.01], [7.318, 6.586, 5.245], [1.026, 5.926, 5.649], [5.529, 4.662, 5.79], [5.341, 9.721, 21.284], [3.389, 6.275, 23.891], [5.876, 1.029, 25.65], [3.389, 9.774, 23.893], [8.966, 9.849, 20.82], [5.919, 6.275, 23.693], [0.672, 6.271, 23.714], [5.847, 0.939, 19.802], [5.876, 4.526, 25.648], [3.077, 1.021, 25.711], [6.29, 6.334, 20.053], [8.316, 8.023, 25.714], [0.631, 4.522, 25.67], [5.876, 8.031, 25.643], [8.646, 2.768, 23.899], [5.13, 3.348, 18.508], [8.331, 6.52, 19.362], [6.592, 5.383, 21.712], [3.161, 5.617, 16.953], [1.87, 1.25, 21.579], [-0.338, 4.422, 22.156], [5.918, 9.782, 23.689], [1.928, 6.272, 25.294], [4.877, 7.596, 16.874], [6.963, 10.03, 18.106], [1.62, 5.741, 18.652], [9.764, 1.02, 24.194], [1.542, 2.272, 17.424], [7.169, 9.773, 25.278], [4.65, 7.935, 22.047], [0.673, 9.773, 23.713], [9.812, 2.539, 17.221], [4.553, 4.88, 21.983], [1.928, 2.771, 25.293], [4.741, 0.985, 22.08], [9.761, 4.52, 24.196], [6.656, 3.542, 20.933], [7.169, 6.273, 25.28], [1.928, 9.772, 25.294], [8.645, 9.771, 23.897], [3.279, 9.668, 20.482], [2.997, 1.331, 18.623], [5.921, 2.771, 23.691], [0.417, 2.557, 21.596], [4.985, 0.891, 12.614], [3.119, 2.716, 16.269], [7.169, 2.769, 25.28], [3.076, 8.022, 25.71], [4.507, 4.525, 24.174], [3.39, 6.462, 21.382], [1.532, 9.754, 21.585], [0.673, 2.766, 23.712], [3.392, 2.774, 23.895], [0.146, 6.333, 21.59], [6.348, 5.107, 14.534], [9.881, 8.308, 21.97], [4.506, 8.026, 24.172], [4.508, 1.024, 24.174], [5.14, 0.24, 17.188], [0.632, 8.024, 25.671], [8.315, 4.519, 25.712], [9.821, 7.805, 15.791], [9.762, 8.023, 24.196], [1.757, 5.328, 20.812], [1.828, 3.796, 18.573], [0.238, 5.543, 17.177], [0.632, 1.024, 25.671], [8.318, 1.019, 25.712], [3.53, 6.457, 19.378], [8.646, 6.272, 23.902], [3.075, 4.524, 25.709], [-0.378, 2.82, 19.822], [2.234, 1.498, 14.17], [3.813, 4.438, 12.332], [-0.107, 6.619, 19.536], [9.732, 0.919, 21.961], [1.076, 0.189, 17.096], [8.486, 6.024, 21.258], [8.688, 1.944, 15.286], [8.123, 4.91, 18.279], [0.12, 9.052, 17.76], [4.94, 8.818, 11.804], [0.337, 10.056, 13.892], [6.718, 2.728, 11.809], [-0.147, 5.341, 15.298], [7.022, 5.422, 12.549], [3.602, 9.872, 18.402], [8.165, 4.153, 11.448], [10.311, 6.572, 10.221], [1.757, 7.885, 17.702], [8.17, 3.853, 14.948], [8.442, 2.802, 18.731], [0.106, 7.788, 12.588], [0.756, 3.44, 15.305], [5.681, 4.568, 16.33], [5.121, 2.419, 16.67], [3.305, 7.12, 15.531], [8.465, 0.49, 19.127], [5.078, 5.842, 18.006], [5.466, 9.089, 19.192], [1.771, 5.817, 14.582], [6.7, 7.842, 11.574], [4.668, 6.226, 14.35], [0.436, 9.642, 19.885], [1.878, 7.718, 21.803], [4.858, 2.515, 20.556], [2.615, 3.592, 14.087], [7.229, 9.328, 21.348]]}, "run_times": ["melt and quench of 2 cells with the learned potential PET-MAD, 64 runs (180 atoms): 2,282 to 5,614 s each on 4 vCPUs (AMD EPYC, Intel Xeon).", "r²SCAN relaxation, 125 runs (180 atoms): 620 to 2,383 s each on 16 vCPUs (AMD EPYC, Intel Xeon).", "HSE06 single point, 4 runs (180 atoms): 995 to 1,113 s each on 16 vCPUs (AMD EPYC)."]}